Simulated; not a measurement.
{"formula": "Cu2GeS3", "space_group": "Cc", "property": "the elastic constants, and the bulk, shear and Young's moduli", "method": {"name": "small strains, starting from the crystal as relaxed in r²SCAN", "program": "VASP 6.6.1", "run_in": "r²SCAN", "as_run": ["VASP strained the relaxed crystal, in r²SCAN."], "in_general": "The cell is strained slightly along each independent direction, its atoms are relaxed, and the elastic constants are read from the stresses, in the ground state's own method and magnetic order. The moduli are Hill's means for a dense polycrystal at 0 K. They say how a perfect crystal gives at first, and nothing of when it yields or breaks. Our DFT code, VASP or ABINIT gives the forces and stresses, and our own scripts fit the constants to them. Outside our DFT code they also relax the atoms, and they correct VASP's stress for its cutoff."}, "notes": ["VASP strained the relaxed crystal, in r²SCAN."], "values": {"bulk_modulus_in_GPa": 83, "shear_modulus_in_GPa": 37, "Young's_modulus_in_GPa": 97}, "structure": {"cell": {"a": 6.423, "b": 11.213, "c": 6.442, "beta": 108.99}, "sites": [["Cu", "4a", 0, 0.0845, 0], ["Cu", "4a", 0.0046, 0.2522, 0.4989], ["Ge", "4a", 0.0202, 0.4124, 0.0182], ["S", "4a", 0.3797, 0.0824, 0.1324], ["S", "4a", 0.3808, 0.2474, 0.6258], ["S", "4a", 0.3845, 0.4153, 0.1243]], "relaxed_in": "r²SCAN", "starting_structure": "a calculated one from the Materials Project"}, "notes_on_the_results": {"notes": ["Elastic constants in GPa (atoms relaxed under strains of about 1%, x along a and y in the plane of a and b): C₁₁ = 145, C₁₂ = 56.4, C₁₃ = 48.2, C₂₂ = 146, C₂₃ = 48.8, C₃₃ = 146, C₄₄ = 30.8, C₅₅ = 31.2, C₆₆ = 42.7, C₁₅ = 13.7, C₂₅ = −13.0, C₃₅ = 1.4, C₄₆ = −12.2.", "A polycrystal, by Hill's mean: bulk modulus 82.5 GPa, shear modulus 37.0 GPa, Young's modulus 96.7 GPa, Poisson's ratio 0.30."]}, "run_times": {"this_calculation": ["The learned potential PET-OMat, finite-difference Hessian to precondition DFT's relaxation, 8 runs (12 atoms): 9 to 10 s each on 4 vCPUs (AMD EPYC), summing to 75 s.", "VASP, r²SCAN relaxation in a fixed cell for the elastic constants, 8 runs (12 atoms, 9×9×9 k-mesh): from 13 min to 54 min (both of those: 3 steps) on 32 vCPUs, summing to 4.0 h.", "Together these used 127 vCPU-hours."]}}